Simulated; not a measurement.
{"formula": "Am2AlH7", "space_group": "C2/c", "property": "magnetic ordering temperature, exchange couplings and magnons", "method": {"name": "r²SCAN fit to collinear orders' energies, with a classical Monte Carlo", "program": "The DFT code and UppASD 6.0.2", "known_error": "Our tests had too few crystals with such spins to give its error."}, "notes": ["The couplings are from the energies of collinear orders, with the relaxed crystal held. 24 runs were made, in cells of up to 80 atoms. The k-meshes have 54 to 105 points.", "The Curie–Weiss temperature is much rougher than an ordering temperature, and can have the wrong sign where couplings compete.", "With the same couplings, quantum spins S would have mean-field and Curie–Weiss temperatures (S + 1)/S times as large as these classical ones.", "An element's sites are numbered as they come in the structure.", "The remaining notes are on the crystal's structure and ground state.", "Nearly all the compounds of Am from which the hull is built are copies of like elements' compounds, so a missing competing phase is likelier than usual.", "A partly filled 5f shell has several states in r²SCAN, and a calculation can end in one that is up to 0.1 eV per atom above the lowest, with another gap and another ranking of the magnetic orders. In our tests, r²SCAN's volumes for metals with moments on americium ran from 4 to 15% too large. In our tests against measurement, r²SCAN bound trivalent americium too weakly, by about 0.8 eV for each Am atom, and tetravalent by 0.4. So it can make americium divalent where it really isn't.", "The ground state's moments on americium are the spins alone, without the orbital moments that spin–orbit coupling brings. In trivalent americium, the usual kind, the orbital moment cancels the spin, so americium may really have no moment.", "r²SCAN puts the filled 5f levels of americium too high and the empty ones too low, so the real gap may be much wider than r²SCAN's.", "r²SCAN can choose the wrong magnetic order, or give one to a crystal that really has none."], "caution": "The crystal's structure or ground state is in some doubt; see the notes after the results.", "structure": {"cell": {"a": 13.177, "b": 9.418, "c": 7.669, "beta": 115.82}, "sites": [["Am", "8f", 0.0933, 0.1751, 0.0174], ["Am", "8f", 0.1339, 0.4316, 0.4772], ["Al", "8f", 0.1724, 0.1478, 0.6864], ["H", "8f", 0.0606, 0.4, 0.1294], ["H", "8f", 0.0708, 0.0384, 0.6994], ["H", "8f", 0.0814, 0.1836, 0.4461], ["H", "8f", 0.0921, 0.2944, 0.7247], ["H", "8f", 0.2323, 0.2348, 0.3354], ["H", "8f", 0.2407, 0.0002, 0.6605], ["H", "8f", 0.2447, 0.3558, 0.0689]], "relaxed_in": "r²SCAN", "starting_structure": "a guess, made by putting other elements into another crystal's structure, with its cell estimated from like compounds, by learned potentials and a fit to DFT's volumes"}, "values": {"curie_temperature_K": null}, "ground_state": {"method": "r²SCAN", "program": "dft", "energy_above_hull_meV_per_atom": 0, "magnetic_order": "ferromagnetic"}, "notes_on_the_results": {"notes": ["Because of the f moments of Am, none of the figures below is given as a value.", "They are fitted to E = −Σ J e·e over pairs of unit vectors, so a positive J favours parallel spins. There are 16 couplings, out to 5.2 Å, which take in those of longer bonds. Of the couplings, 2 are too small to tell from none, and taken as none. The fit misses the energies by 0.54 meV per spin, where those energies span 51 meV per spin. So large a misfit could hide weak couplings that matter, so the results are rough. The spins are Am1 7.0 and Am2 7.0 μB, by the orders' net moments. In this method it is a metal, whose couplings can reach much further than these cells show, so the fit is rougher than an insulator's. Spin–orbit coupling is left out, and the functional describes the f moments of Am badly, so what follows may be far from the truth.", "The chief couplings in meV, each with the first atom's number of such neighbours: Am2–Am2 +12.1 (1 at 3.73 Å), +3.5 (1 at 3.91 Å), +8.6 (2 at 4.05 Å); Am1–Am1 +10.3 (1 at 3.75 Å), +7.1 (1 at 4.05 Å), +4.6 (1 at 4.48 Å), +1.9 (2 at 5.06 Å); Am1–Am2 +15.6 (1 at 3.77 Å), +6.3 (1 at 3.86 Å), +5.1 (1 at 4.11 Å), +3.3 (1 at 4.11 Å), +2.4 (1 at 4.25 Å), +3.6 (1 at 5.02 Å), +1.5 (1 at 5.21 Å).", "All of one atom's couplings add up to: Am1 +63.5, Am2 +70.5 meV.", "In the model this order is stable against every small turn, so no spiral, canting or other order lies lower.", "In a classical Monte Carlo (UppASD) it orders at 185 K, against 260 K in mean field. The Curie–Weiss temperature is +259 K.", "Magnons, by UppASD's linear spin-wave theory without anisotropy: their band is 30 meV wide, and the stiffness D of ħω = Dq² is 45 meV Å², the geometric mean of three principal values that run from 33 to 57. That is an exchange stiffness A of 2.3 pJ/m. The higher magnons would be broadened by the electrons' spin flips.", "The remaining notes are on the crystal's structure and ground state.", "The gap depends on the magnetic order: on the k-points of the final runs in r²SCAN, an order with opposed spins at +18.6 meV per Am has a gap of about 0.4 eV, where the given order has none."]}, "run_times": {"this_property": ["r²SCAN single point, 24 runs (spin-polarised): from 40 s to 5.4 min (both of those: 40 atoms, 105 k-points) on 16 vCPUs, summing to 54 min.", "UppASD, classical Heisenberg Monte Carlo temperature scan with the model's ground state and spin waves (8 spins and 46 couplings per cell, supercells of some thousands of spins): 16 s on 16 vCPUs (Intel Xeon).", "Together these used 14 vCPU-hours."]}}